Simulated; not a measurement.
{"material": "Al(111) on Ga₂O₃(010) (β-gallia structure)", "family": "metal films on ceramics with which they would react", "design": {"metal": "Al(111)", "substrate": "Ga2O3(010)"}, "interface": "Al(111) on Ga₂O₃(010) (β-gallia structure)", "metal_structure": "fcc", "model": "A clean film on a clean face, at 0 K. It is strained to a common cell with at least six of its atoms to a layer, and never to a smaller one or a multiple of that, even where the two lattices match, so it usually meets the face at many different sites. The work of adhesion is the work to part them, or twice the metal's surface energy if that is less. The contact angle follows from it by the Young–Dupré equation.", "method": "r²SCAN+rVV10 with PAW at 450 eV, in the DFT code. The learned potential PET-MAD searched for the face's reconstruction and the film's placing, and DFT relaxed the lowest that it found, with the ceramic's lower half held and the film's outer layers rigid. There is no dipole correction. Each material's crystal and surface energy, and an insulator's band edges, were calculated once beforehand, and aren't among this design's timed runs.", "check_against_measurements": {"summary": "This method failed its check. On 45 pairs that would react, changes in the work of adhesion were 1.3 J/m² from those of liquid drops, mostly read at second hand, where 0.45 was allowed and predicting none gives 0.94. Under half of the large changes had the right sign. The drops' works were divided by 0.78, for temperature. A real drop lies on the products of its reaction, while this film lies on the unreacted crystal. The angle was not scored, and the height and any barrier are unchecked.", "properties": {}}, "warnings": ["A barrier below about 1 eV may be no barrier at all, since r²SCAN's Fermi level stops near its own conduction edge, which lies up to 0.8 eV below HSE06's."], "work_of_adhesion_J_per_m2": 2.06, "work_to_part_J_per_m2": 2.08, "work_to_part_before_sides_relax_J_per_m2": 3.72, "work_to_part_by_PET_MAD_J_per_m2": 1.88, "given_back_as_sides_relax_J_per_m2": {"film": 0.57, "ceramic": 1.08}, "contact_angle_degrees": 0, "metal_surface_energy_J_per_m2": 1.03, "ceramic_surface_energy_mean_of_both_faces_J_per_m2": 2.01, "first_layer_above_highest_ceramic_atom_angstrom": 1.93, "first_layer_to_nearest_ceramic_atom": {"Al–Ga": {"least_angstrom": 2.48, "mean_angstrom": 2.77, "film_atoms": 10, "film_atoms_near_the_least": 7, "near_means_within_angstrom": 0.35}, "Al–O": {"least_angstrom": 1.8, "mean_angstrom": 2.59, "film_atoms": 10, "film_atoms_near_the_least": 5, "near_means_within_angstrom": 0.35}}, "in_the_top_angstrom_of_a_cell_of_the_bare_face": "6 O and 4 Ga", "area_angstrom2": 68.7, "film_principal_strains": [0.0656, -0.0645], "angle_as_laid_between_film_shortest_in_plane_bond_and_face_shortest_repeat_degrees": 0.0, "k_mesh": [5, 2, 1], "electron_barrier_with_HSE06_edges_eV": 0.53, "ceramic_HSE06_gap_on_its_mesh_eV": 4.26, "barrier_range_over_the_middle_atoms_eV": 0.75, "barrier_definition": "The bulk's HSE06 conduction edge, lined up on the electrostatic potential at the slab's middle atoms, less the slab's r²SCAN+rVV10 Fermi level. The range is the span of those atoms' line-ups. That span is between single sites of a thin, relaxed slab, and isn't the mean's error. In 173 test designs the innermost atoms alone moved the mean by at most about 0.25 eV.", "bulk_HSE06_and_r2SCAN_edges_seconds_on_16_CPUs": 66, "crystals": ["Ga₂O₃ is indexed in C2/m, with a = 12.210 Å, b = 3.032 Å, c = 5.794 Å, β = 103.8°, as DFT relaxed it."], "structure_relaxed_by_PET_MAD": {"cell_angstrom": [[-1.368, 5.63, 0.0], [-12.202, 0.0, 0.0], [0.0, 0.0, 28.045]], "elements": ["Ga", "Ga", "Ga", "Ga", "O", "O", "O", "O", "O", "O", "Ga", "Ga", "Ga", "Ga", "O", "O", "O", "O", "O", "O", "Ga", "Ga", "Ga", "Ga", "O", "O", "O", "O", "O", "O", "Ga", "Ga", "Ga", "Ga", "O", "O", "O", "O", "O", "O", "Ga", "Ga", "Ga", "Ga", "O", "O", "O", "O", "O", "O", "Ga", "Ga", "Ga", "Ga", "O", "O", "O", "O", "O", "O", "Al", "Al", "Al", "Al", "Al", "Al", "Al", "Al", "Al", "Al", "Al", "Al", "Al", "Al", "Al", "Al", "Al", "Al", "Al", "Al", "Al", "Al", "Al", "Al", "Al", "Al", "Al", "Al", "Al", "Al", "Al", "Al", "Al", "Al", "Al", "Al", "Al", "Al", "Al", "Al"], "positions_angstrom": [[-5.7, 4.509, 5.843], [-7.867, 1.117, 5.842], [-2.08, 0.945, 5.85], [-11.49, 4.684, 5.85], [-4.823, 3.044, 5.566], [-8.747, 2.581, 5.566], [-13.172, 4.216, 5.524], [-0.398, 1.412, 5.524], [-9.691, 5.052, 5.501], [-3.879, 0.574, 5.5], [-11.604, 1.645, 7.02], [-1.965, 3.984, 7.02], [-8.916, 3.665, 7.067], [-4.653, 1.963, 7.068], [-10.246, 0.399, 7.186], [-3.324, 5.229, 7.186], [-6.508, 1.296, 7.074], [-7.061, 4.332, 7.073], [-2.647, 2.23, 7.177], [-10.922, 3.399, 7.177], [-6.082, 4.481, 8.649], [-7.489, 1.15, 8.649], [-2.152, 0.874, 8.649], [-11.418, 4.756, 8.649], [-4.843, 3.133, 8.649], [-8.727, 2.498, 8.649], [-1.057, 4.171, 8.649], [-12.513, 1.46, 8.649], [-9.429, 5.008, 8.649], [-4.141, 0.622, 8.649], [-11.515, 1.674, 10.172], [-2.116, 3.964, 10.128], [-8.91, 3.7, 10.095], [-4.636, 1.954, 10.14], [-10.235, 0.36, 10.132], [-3.338, 5.329, 10.222], [-6.455, 1.325, 10.179], [-7.061, 4.282, 10.209], [-2.679, 2.188, 10.242], [-10.916, 3.44, 10.163], [-6.109, 4.48, 11.789], [-7.473, 1.102, 11.698], [-2.122, 0.853, 11.773], [-11.416, 4.78, 11.568], [-4.903, 3.104, 11.712], [-8.733, 2.421, 11.579], [-1.029, 4.189, 11.617], [-12.484, 1.465, 11.763], [-9.396, 4.965, 11.648], [-4.127, 0.604, 11.865], [-11.531, 1.685, 13.359], [-1.786, 3.972, 13.243], [-8.97, 3.55, 13.021], [-4.706, 1.962, 13.198], [-10.161, 0.402, 13.08], [-3.23, 5.18, 13.244], [-6.573, 1.311, 13.286], [-7.168, 4.177, 13.274], [-2.596, 2.237, 13.285], [-10.942, 3.546, 13.15], [-5.877, 6.072, 15.82], [-5.061, 3.118, 15.654], [-7.123, 0.989, 14.982], [-7.429, 4.076, 15.085], [-9.38, 2.288, 15.567], [-12.169, 1.333, 15.754], [-10.944, 4.987, 14.44], [-13.148, 4.203, 15.693], [-2.546, 2.157, 15.168], [-3.443, 5.191, 15.05], [-4.148, 6.402, 17.936], [-3.464, 3.536, 17.818], [-5.608, 1.835, 17.954], [-6.2, 4.633, 18.006], [-8.281, 3.067, 17.912], [-10.318, 1.343, 17.938], [-9.054, 5.842, 17.935], [-10.891, 4.118, 17.143], [-12.988, 2.598, 17.956], [-13.752, 5.354, 17.998], [-1.208, 0.894, 20.242], [-1.892, 3.709, 20.242], [-3.922, 2.02, 20.242], [-4.606, 4.835, 20.242], [-6.636, 3.146, 20.242], [-8.666, 1.457, 20.242], [-7.32, 5.961, 20.242], [-9.35, 4.272, 20.242], [-11.38, 2.583, 20.242], [-12.064, 5.398, 20.242], [-5.739, 6.149, 22.545], [-5.055, 3.334, 22.545], [-7.085, 1.645, 22.545], [-7.769, 4.46, 22.545], [-9.799, 2.771, 22.545], [-11.829, 1.082, 22.545], [-10.483, 5.586, 22.545], [-12.513, 3.897, 22.545], [-2.341, 2.208, 22.545], [-3.025, 5.023, 22.545]]}, "structure_relaxed_by_DFT": {"cell_angstrom": [[-1.368, 5.63, 0.0], [-12.202, 0.0, 0.0], [0.0, 0.0, 28.045]], "elements": ["Ga", "Ga", "Ga", "Ga", "O", "O", "O", "O", "O", "O", "Ga", "Ga", "Ga", "Ga", "O", "O", "O", "O", "O", "O", "Ga", "Ga", "Ga", "Ga", "O", "O", "O", "O", "O", "O", "Ga", "Ga", "Ga", "Ga", "O", "O", "O", "O", "O", "O", "Ga", "Ga", "Ga", "Ga", "O", "O", "O", "O", "O", "O", "Ga", "Ga", "Ga", "Ga", "O", "O", "O", "O", "O", "O", "Al", "Al", "Al", "Al", "Al", "Al", "Al", "Al", "Al", "Al", "Al", "Al", "Al", "Al", "Al", "Al", "Al", "Al", "Al", "Al", "Al", "Al", "Al", "Al", "Al", "Al", "Al", "Al", "Al", "Al", "Al", "Al", "Al", "Al", "Al", "Al", "Al", "Al", "Al", "Al"], "positions_angstrom": [[-5.7, 4.509, 5.843], [-7.867, 1.117, 5.842], [-2.08, 0.945, 5.85], [-11.49, 4.684, 5.85], [-4.823, 3.044, 5.566], [-8.747, 2.581, 5.566], [-13.172, 4.216, 5.524], [-0.398, 1.412, 5.524], [-9.691, 5.052, 5.501], [-3.879, 0.574, 5.5], [-11.604, 1.645, 7.02], [-1.965, 3.984, 7.02], [-8.916, 3.665, 7.067], [-4.653, 1.963, 7.068], [-10.246, 0.399, 7.186], [-3.324, 5.229, 7.186], [-6.508, 1.296, 7.074], [-7.061, 4.332, 7.073], [-2.647, 2.23, 7.177], [-10.922, 3.399, 7.177], [-6.082, 4.481, 8.649], [-7.489, 1.15, 8.649], [-2.152, 0.874, 8.649], [-11.418, 4.756, 8.649], [-4.843, 3.133, 8.649], [-8.727, 2.498, 8.649], [-1.057, 4.171, 8.649], [-12.513, 1.46, 8.649], [-9.429, 5.008, 8.649], [-4.141, 0.622, 8.649], [-11.518, 1.683, 10.18], [-2.116, 3.974, 10.141], [-8.913, 3.705, 10.105], [-4.63, 1.951, 10.166], [-10.24, 0.368, 10.104], [-3.327, 5.348, 10.205], [-6.461, 1.343, 10.16], [-7.064, 4.288, 10.193], [-2.668, 2.197, 10.203], [-10.923, 3.45, 10.13], [-6.111, 4.502, 11.783], [-7.486, 1.116, 11.679], [-2.12, 0.874, 11.776], [-11.414, 4.802, 11.563], [-4.904, 3.131, 11.689], [-8.743, 2.437, 11.556], [-1.02, 4.213, 11.595], [-12.481, 1.473, 11.745], [-9.396, 4.978, 11.599], [-4.144, 0.641, 11.784], [-11.552, 1.699, 13.367], [-1.744, 4.017, 13.254], [-8.982, 3.566, 13.01], [-4.7, 1.986, 13.185], [-10.153, 0.426, 13.047], [-3.249, 5.189, 13.203], [-6.585, 1.35, 13.24], [-7.182, 4.213, 13.256], [-2.578, 2.258, 13.222], [-10.941, 3.573, 13.122], [-5.896, 6.129, 15.783], [-5.099, 3.171, 15.663], [-7.123, 1.084, 14.937], [-7.478, 4.147, 15.063], [-9.421, 2.316, 15.556], [-12.16, 1.36, 15.751], [-10.952, 5.026, 14.425], [-13.134, 4.179, 15.696], [-2.578, 2.184, 15.09], [-3.455, 5.209, 15.002], [-4.12, 6.373, 17.886], [-3.422, 3.512, 17.792], [-5.557, 1.839, 17.965], [-6.16, 4.62, 17.966], [-8.241, 3.038, 17.875], [-10.242, 1.264, 17.924], [-8.973, 5.815, 17.897], [-10.905, 4.119, 17.252], [-12.982, 2.578, 17.979], [-13.737, 5.349, 17.974], [-1.223, 0.872, 20.203], [-1.907, 3.687, 20.203], [-3.937, 1.998, 20.203], [-4.621, 4.813, 20.203], [-6.651, 3.124, 20.203], [-8.681, 1.435, 20.203], [-7.335, 5.939, 20.203], [-9.365, 4.25, 20.203], [-11.395, 2.561, 20.203], [-12.079, 5.376, 20.203], [-5.753, 6.127, 22.506], [-5.07, 3.312, 22.506], [-7.1, 1.623, 22.506], [-7.784, 4.438, 22.506], [-9.814, 2.749, 22.506], [-11.844, 1.06, 22.506], [-10.498, 5.564, 22.506], [-12.528, 3.875, 22.506], [-2.355, 2.186, 22.506], [-3.039, 5.001, 22.506]]}, "work_of_adhesion_is_capped": "The calculated work to part is larger than the metal's own work of cohesion, so the work of adhesion is the latter. The work to part is the interface's, and a margin of under about 0.1 J/m² doesn't settle which would break first.", "notes_on_the_results": {"warnings": ["By PET-MAD's energies of known phases, these two would react, by 0.86 eV an atom. This is their contact before any new phase has grown."]}, "run_times": ["search of a film's placings with PET-MAD (100 atoms): 107 s on 16 vCPUs (AMD EPYC).", "r²SCAN+rVV10 relaxation of a slab, 5 runs (40 to 100 atoms): 47 to 386 s each on 16 vCPUs (Intel Xeon).", "r²SCAN+rVV10 levels of a slab (100 atoms): 31 s on 16 vCPUs (AMD EPYC)."]}